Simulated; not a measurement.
{"property": "hyperfine couplings of a paramagnetic defect, as ESR and ENDOR would see them", "host": "monoclinic ZrO₂", "formula": "ZrO2", "defect": "N on a site of O next to N on a site of O", "symbol": "N_O–N_O", "charge": 3, "spin_S": "1/2", "lies_on": "site 2 of O's 2 kinds (3 Zr at a mean 2.09 Å in the crystal) and site 2 of O's 2 kinds (3 Zr at a mean 2.09 Å in the crystal)", "method": "Every coupling is calculated by DFT, and not measured, in the plane-wave PAW program VASP 6.6.1 (a patched build), with the tensors as in Szász, Hornos, Marsman and Gali (Phys. Rev. B 88, 075202). Each is under its method's name: the screened hybrid HSE06; DD-PBE0, an unscreened hybrid with a share of 1/ε∞ = 0.206 of exact exchange (with ε∞ from r²SCAN in our DFT code); the meta-GGA r²SCAN; or the GGA PBEsol. With less exact exchange a trapped carrier tends to spread further. The cell has 144 sites, on r²SCAN's lattice from our DFT code, with the Γ point alone, a cutoff of 400 eV and the PAW files N, O and Zr_sv_GW. The starting structure and the spin came from an earlier search over sites, shapes and spins, in r²SCAN and HSE06 in our DFT code. HSE06 relaxed it at that spin, aiming at forces under 0.05 eV/Å. Each method was then made self-consistent at that one structure and spin, from HSE06's orbitals. The contact term includes VASP's perturbative term for the core's polarisation at N and O, which VASP finds with a GGA's potential in every method. It leaves out the frozen core's polarisation at Zr. The calculation is scalar-relativistic, with no spin–orbit coupling, and so has no g shift and no orbital term. It has no vibrations either. Nuclear spins, moments and abundances are from EasySpin's table, after Stone (IAEA INDC(NDS)-0658 and 0650).", "lab_check": "For nuclei other than transition-metal guests' own, the method passed its check against 73 measured couplings of 45 centres: HSE06's median error in a coupling's size was 7%, with 65 within 30%. DD-PBE0's was 7%, r²SCAN's 10% and PBEsol's 19%. HSE06's median error in 16 measured quadrupole couplings' sizes was 8%, and 58 of 71 centres had the point group of their source's model. Signs weren't checked, and many of the measured values were read from abstracts or from others' tables. Another 8 measured centres have no finished calculation.", "known_error": "In tests in HSE06 on a few centres, the largest coupling of the atom with the most spin changed by up to 7% in a cell twice as large (5 centres, in SiC, AlN, Si₃N₄ and HfO₂), by up to 3% with a higher cutoff and finer grids (9 centres), and by under 1% when relaxed further (10). In the first two of those tests, weaker couplings changed by up to 11% and 6%. All of those were at the Γ point. For five more centres in smaller cells of InGaZnO₄, In₂O₃ and ZnO, three of them at a mean-value point, the higher cutoff and finer grids changed none by over 4%. In narrower gaps the spin reaches further, and the errors are larger: for Se⁺ in Si, in PBEsol, 512 sites on a mesh changed the nearest Si's coupling by about 20%, and a weaker one by over a factor of two. Each PAW file was tested on a few small radicals or free ions, against all-electron X2C in PySCF in the same functional, with the coupling's operator by our own code. Each isotope below has VASP's error in a for the worst test with s-like spin, and for the worst with pure p or d spin, whose a comes from polarisation alone, where there was such a test. Those errors are percentages of the all-electron HSE06 value, and a positive one lies on the side away from zero. With p or d spin, much of r²SCAN's and PBEsol's difference from HSE06 in a is this error in the core's treatment, so b and the atoms' spins compare the functionals more fairly. The field gradients weren't tested in that way. Quadrupole couplings of B, Zn, Ga, Ge and In may be somewhat off. Searching 61 defects again, with three times the random moves, found a lower state at 7 of their 183 stable charges (4%).", "definitions": "Couplings are for H = S·A·I, with the state's whole spin S, and include the sign of the isotope's magnetic moment. The isotropic part a is the contact term. The axial part b is half of the dipolar principal value of largest size, so an axial tensor has a + 2b along its axis and a − b across it. At g = 2, 28.0 MHz splits a line by 1 mT. Vzz is the electric field gradient's principal value of largest size, and η is |Vxx − Vyy|/|Vzz|. In the methods other than HSE06, b and Vzz are from the principal values whose axes lie nearest to HSE06's. An atom's spin is the net spin, in electrons, of all the space that is nearer to it than to any other atom, so a vacancy's is shared among its neighbours. The parts by angular momentum are those within its PAW sphere, which misses much of a diffuse orbital and can take in some of a neighbour's. Places are in Å from the defect's middle. They and the axes are in the Cartesian frame of the primitive cell below. A small v is a vacancy.", "notes": ["A list of an atom's neighbours stops at twelve, so more can lie within its range of lengths.", "A small a of Zr is rough, and wasn't used in finding the point group. The couplings were calculated with VASP's fine grid doubled. "], "structure_in_HSE06": {"in_words": "One N lies 0.98 Å from a 3-fold site of O, with 1 N at 1.18 Å, 4 Zr at 2.36 to 3.02 Å and 7 O at 2.47 to 2.99 Å. One N lies 0.98 Å from a 3-fold site of O, with 1 N at 1.18 Å, 3 Zr at 2.30 to 2.90 Å and 5 O at 2.60 to 2.83 Å. Those two atoms are 1.18 Å apart.", "atoms_as_element_x_y_z_spin": ["N -0.11 0.56 -0.12 0.40", "N 0.11 -0.56 0.12 0.38", "Zr 2.15 0.15 -0.67 0.08", "O -0.42 2.08 1.81 0.00", "Zr -1.32 -2.59 -0.17 0.02", "Zr -1.23 2.81 -0.04 0.01", "O 1.02 -0.55 -2.32 0.01", "O -2.30 -0.98 1.08 0.01", "O 0.16 -0.60 2.75 0.00", "O -1.82 -1.08 -1.59 0.00", "O -2.02 1.63 -1.74 0.01", "O 2.77 -1.01 1.00 0.02", "Zr -0.74 0.44 -2.91 0.00", "Zr 1.39 -2.16 2.18 0.00", "O 2.51 1.58 0.81 0.01", "O -2.74 1.58 0.86 0.01", "O -0.34 -3.11 1.64 0.00"]}, "spin_on_all_atoms_by_element": {"HSE06": {"N": 0.78, "O": 0.11, "Zr": 0.11}, "DD-PBE0": {"N": 0.77, "O": 0.11, "Zr": 0.12}, "r²SCAN": {"N": 0.76, "O": 0.12, "Zr": 0.12}, "PBEsol": {"N": 0.71, "O": 0.14, "Zr": 0.14}}, "isotopes": {"¹⁴N": {"I": "1", "γ/2π_MHz/T": 3.078, "Q_barn": 0.02044, "natural_abundance_percent": 99.632, "tests_on_radicals": {"with s-like spin": {"all_electron_a_in_HSE06_MHz": 127, "VASP's_error_percent": {"HSE06": 2, "r²SCAN": 13, "PBEsol": 5}}, "with pure p spin": {"all_electron_a_in_HSE06_MHz": 26.2, "VASP's_error_percent": {"HSE06": 6, "r²SCAN": 67, "PBEsol": 22}}, "VASP's_error_in_b_in_HSE06_percent": 3}}, "⁹¹Zr": {"I": "5/2", "γ/2π_MHz/T": -3.975, "Q_barn": -0.176, "natural_abundance_percent": 11.22, "tests_on_radicals": {"with pure d spin": {"all_electron_a_in_HSE06_MHz": 241, "VASP's_error_percent": {"HSE06": 16, "r²SCAN": 58}}, "with s-like spin": {"all_electron_a_in_HSE06_MHz": -255, "VASP's_error_percent": {"HSE06": -12, "r²SCAN": -9, "PBEsol": -10}}, "VASP's_error_in_b_in_HSE06_percent": 0}}, "¹⁷O": {"I": "5/2", "γ/2π_MHz/T": -5.774, "Q_barn": -0.0256, "natural_abundance_percent": 0.038, "tests_on_radicals": {"with s-like spin": {"all_electron_a_in_HSE06_MHz": -275, "VASP's_error_percent": {"HSE06": 3, "r²SCAN": 15, "PBEsol": 6}}, "with pure p spin": {"all_electron_a_in_HSE06_MHz": -58.8, "VASP's_error_percent": {"HSE06": 5, "r²SCAN": 69, "PBEsol": 19}}, "VASP's_error_in_b_in_HSE06_percent": 2}}}, "about_the_shells": "No symmetry was imposed on the runs. The approximate point group has those of the crystal's operations that keep the nearby atoms within 0.07 Å (0.2 Å in a flexible network, if its bonds match), and the main spins and their couplings within 15%, in HSE06 or on a mesh if one was run. Spins and tensors are averaged over it, since the supercell and its k-point often have less symmetry than the defect. Where they split like nuclei by more than that, the group found is too low. A shell is the nuclei of one element that lie about as far from the defect's middle and whose principal values match within about 5% of the largest, by symmetry or by chance. Its values are their mean, and its place, neighbours and axis are those of one of them. Only the defect's own atoms, those with the most spin and the most strongly coupled are given, and none that lies nearly as close to the defect's image in the next cell. The values are for one frozen structure, whose spin can be gathered on fewer atoms than ESR finds. A real centre that hops or tunnels between like distortions shows their average, and one on another of the host's sites may differ.", "approximate_point_group": "C1", "shells": [{"nucleus": "¹⁴N", "count": 2, "role": "the defect's own and the one with the most spin in HSE06", "place_Å": "-0.11 0.56 -0.12", "neighbours": "1 N at 1.18 Å and 3 Zr at 2.36 to 2.86 Å", "spin_on_each_atom": {"HSE06": 0.39, "DD-PBE0": 0.386, "r²SCAN": 0.379, "PBEsol": 0.356}, "spin_in_its_sphere_in_HSE06": {"s": 0.006, "p": 0.239}, "isotropic_a_MHz": {"HSE06": 6.08, "DD-PBE0": 5.13, "r²SCAN": 13.8, "PBEsol": 2.33}, "core's_part_of_a_in_HSE06_MHz": -20.3, "axial_b_MHz": {"HSE06": 21.3, "DD-PBE0": 21.0, "r²SCAN": 20.9, "PBEsol": 18.5}, "principal_values_in_HSE06_MHz": [48.8, -15.6, -14.9], "axis_of_b_in_HSE06": "0.98 0.08 -0.15", "quadrupole_coupling_eQVzz/h_MHz": {"HSE06": 4.18, "DD-PBE0": 4.11, "r²SCAN": 3.95, "PBEsol": 3.6}, "η_in_HSE06": 0.13}, {"nucleus": "⁹¹Zr", "count": 1, "place_Å": "2.15 0.15 -0.67", "from_the_nearest_atom_with_the_most_spin_Å": 2.3, "neighbours": "5 O at 2.01 to 2.13 Å and 2 N at 2.30 to 2.36 Å", "spin_on_each_atom": {"HSE06": 0.077, "DD-PBE0": 0.079, "r²SCAN": 0.081, "PBEsol": 0.091}, "spin_in_its_sphere_in_HSE06": {"s": 0.003, "p": 0.005, "d": 0.043, "f": 0.002}, "isotropic_a_MHz": {"HSE06": 24.2, "DD-PBE0": 25.7, "r²SCAN": 19.9, "PBEsol": 20.5}, "axial_b_MHz": {"HSE06": -11.2, "DD-PBE0": -11.2, "r²SCAN": -11.0, "PBEsol": -11.6}, "principal_values_in_HSE06_MHz": [37.3, 33.5, 1.8], "axis_of_b_in_HSE06": "-0.09 0.96 -0.27", "quadrupole_coupling_eQVzz/h_MHz": {"HSE06": 55.2, "DD-PBE0": 54.8, "r²SCAN": 53.3, "PBEsol": 51.2}, "η_in_HSE06": 0.8}, {"nucleus": "⁹¹Zr", "count": 1, "place_Å": "-1.32 -2.59 -0.17", "from_the_nearest_atom_with_the_most_spin_Å": 2.49, "neighbours": "6 O at 2.04 to 2.26 Å and 1 N at 2.49 Å", "spin_on_each_atom": {"HSE06": 0.021, "DD-PBE0": 0.021, "r²SCAN": 0.022, "PBEsol": 0.026}, "spin_in_its_sphere_in_HSE06": {"s": 0.003, "p": 0.002, "d": 0.011}, "isotropic_a_MHz": {"HSE06": -13.2, "DD-PBE0": -12.6, "r²SCAN": -11.2, "PBEsol": -12.5}, "axial_b_MHz": {"HSE06": -3.16, "DD-PBE0": -3.19, "r²SCAN": -3.07, "PBEsol": -3.34}, "principal_values_in_HSE06_MHz": [-19.5, -10.2, -9.91], "axis_of_b_in_HSE06": "0.64 0.73 0.24", "quadrupole_coupling_eQVzz/h_MHz": {"HSE06": -53.5, "DD-PBE0": -53.2, "r²SCAN": -52.3, "PBEsol": -50.9}, "η_in_HSE06": 0.43}, {"nucleus": "¹⁷O", "count": 1, "place_Å": "2.91 1.65 -1.84", "from_the_nearest_atom_with_the_most_spin_Å": 3.64, "neighbours": "4 Zr at 2.05 to 2.34 Å", "spin_on_each_atom": {"HSE06": 0.012, "DD-PBE0": 0.012, "r²SCAN": 0.014, "PBEsol": 0.016}, "spin_in_its_sphere_in_HSE06": {"s": 0.001, "p": 0.008}, "isotropic_a_MHz": {"HSE06": -3.95, "DD-PBE0": -3.91, "r²SCAN": -4.85, "PBEsol": -3.86}, "core's_part_of_a_in_HSE06_MHz": 1.39, "axial_b_MHz": {"HSE06": -1.82, "DD-PBE0": -1.88, "r²SCAN": -2.06, "PBEsol": -2.26}, "principal_values_in_HSE06_MHz": [-7.59, -2.26, -1.99], "axis_of_b_in_HSE06": "-0.17 0.84 -0.51", "quadrupole_coupling_eQVzz/h_MHz": {"HSE06": 0.85, "DD-PBE0": 0.83, "r²SCAN": 0.82, "PBEsol": 0.72}, "η_in_HSE06": 0.07}, {"nucleus": "¹⁷O", "count": 1, "place_Å": "-2.74 1.58 0.86", "from_the_nearest_atom_with_the_most_spin_Å": 2.99, "neighbours": "4 Zr at 2.15 to 2.27 Å", "spin_on_each_atom": {"HSE06": 0.014, "DD-PBE0": 0.014, "r²SCAN": 0.015, "PBEsol": 0.018}, "spin_in_its_sphere_in_HSE06": {"p": 0.01}, "isotropic_a_MHz": {"HSE06": -2.84, "DD-PBE0": -2.75, "r²SCAN": -3.8, "PBEsol": -2.35}, "core's_part_of_a_in_HSE06_MHz": 1.66, "axial_b_MHz": {"HSE06": -2.2, "DD-PBE0": -2.26, "r²SCAN": -2.53, "PBEsol": -2.61}, "principal_values_in_HSE06_MHz": [-7.24, -0.65, -0.62], "axis_of_b_in_HSE06": "0.82 -0.47 -0.34", "quadrupole_coupling_eQVzz/h_MHz": {"HSE06": -0.52, "DD-PBE0": -0.52, "r²SCAN": -0.49, "PBEsol": -0.53}, "η_in_HSE06": 0.97}, {"nucleus": "¹⁷O", "count": 1, "place_Å": "2.77 -1.01 1.00", "from_the_nearest_atom_with_the_most_spin_Å": 2.83, "neighbours": "4 Zr at 2.13 to 2.33 Å", "spin_on_each_atom": {"HSE06": 0.015, "DD-PBE0": 0.016, "r²SCAN": 0.017, "PBEsol": 0.018}, "spin_in_its_sphere_in_HSE06": {"p": 0.009}, "isotropic_a_MHz": {"HSE06": -2.42, "DD-PBE0": -2.31, "r²SCAN": -3.54, "PBEsol": -1.57}, "core's_part_of_a_in_HSE06_MHz": 1.57, "axial_b_MHz": {"HSE06": -2.32, "DD-PBE0": -2.35, "r²SCAN": -2.47, "PBEsol": -2.5}, "principal_values_in_HSE06_MHz": [-7.06, -0.22, 0.01], "axis_of_b_in_HSE06": "0.98 0.17 -0.06", "quadrupole_coupling_eQVzz/h_MHz": {"HSE06": 0.85, "DD-PBE0": 0.85, "r²SCAN": 0.86, "PBEsol": 0.8}, "η_in_HSE06": 0.16}, {"nucleus": "¹⁷O", "count": 1, "place_Å": "-2.02 1.63 -1.74", "from_the_nearest_atom_with_the_most_spin_Å": 2.72, "neighbours": "4 Zr at 2.10 to 2.39 Å", "spin_on_each_atom": {"HSE06": 0.009, "DD-PBE0": 0.009, "r²SCAN": 0.009, "PBEsol": 0.011}, "spin_in_its_sphere_in_HSE06": {"p": 0.006}, "isotropic_a_MHz": {"HSE06": -3.54, "DD-PBE0": -3.52, "r²SCAN": -4.05, "PBEsol": -3.43}, "core's_part_of_a_in_HSE06_MHz": 0.92, "axial_b_MHz": {"HSE06": -1.43, "DD-PBE0": -1.45, "r²SCAN": -1.59, "PBEsol": -1.6}, "principal_values_in_HSE06_MHz": [-6.4, -2.12, -2.11], "axis_of_b_in_HSE06": "-0.41 0.69 -0.60", "quadrupole_coupling_eQVzz/h_MHz": {"HSE06": 0.65, "DD-PBE0": 0.65, "r²SCAN": 0.71, "PBEsol": 0.62}, "η_in_HSE06": 0.6}, {"nucleus": "¹⁷O", "count": 1, "place_Å": "-2.30 -0.98 1.08", "from_the_nearest_atom_with_the_most_spin_Å": 2.63, "neighbours": "4 Zr at 2.15 to 2.26 Å", "spin_on_each_atom": {"HSE06": 0.009, "DD-PBE0": 0.009, "r²SCAN": 0.009, "PBEsol": 0.011}, "spin_in_its_sphere_in_HSE06": {"p": 0.004}, "isotropic_a_MHz": {"HSE06": -2.61, "DD-PBE0": -2.63, "r²SCAN": -3.35, "PBEsol": -2.46}, "core's_part_of_a_in_HSE06_MHz": 0.66, "axial_b_MHz": {"HSE06": -1.21, "DD-PBE0": -1.22, "r²SCAN": -1.36, "PBEsol": -1.31}, "principal_values_in_HSE06_MHz": [-5.03, -1.48, -1.33], "axis_of_b_in_HSE06": "0.99 -0.02 -0.14", "quadrupole_coupling_eQVzz/h_MHz": {"HSE06": -0.91, "DD-PBE0": -0.9, "r²SCAN": -0.87, "PBEsol": -0.87}, "η_in_HSE06": 0.1}], "agreement_between_methods": {"about": "Each is against HSE06. The overlap is 1 − Σ|s − s′|/Σ(|s| + |s′|) over all atoms, and is 1 where their spins are the same. The counts and the mean are over the shells above that have a principal value of 5 MHz or more in HSE06, and the mean is of the changes' sizes, in the principal value whose axis lies nearest to that of HSE06's largest. DD-PBE0 has nearly HSE06's share of exact exchange in this host, so their agreement is little test.", "DD-PBE0": {"overlap_of_the_atoms'_spins": 0.99, "shells_with_the_same_sign_of_a": "8 of 8", "same_strongest_shell": true, "mean_change_in_the_largest_principal_value_percent": 2}, "r²SCAN": {"overlap_of_the_atoms'_spins": 0.98, "shells_with_the_same_sign_of_a": "8 of 8", "same_strongest_shell": true, "mean_change_in_the_largest_principal_value_percent": 16}, "PBEsol": {"overlap_of_the_atoms'_spins": 0.93, "shells_with_the_same_sign_of_a": "8 of 8", "same_strongest_shell": true, "mean_change_in_the_largest_principal_value_percent": 7}}, "host_crystal": {"space_group": "P2_1/c", "primitive_cell_Å": ["5.1534 0.0000 -0.0098", "0.0000 5.2249 0.0000", "-0.8617 0.0000 5.2606"], "supercell_matrix": [[-1, -2, -1], [1, -2, 1], [-2, 1, 1]], "nearest_image_Å": 12.5}, "run_times": ["a rough start in PBEsol or PBEsol+U, an HSE06 relaxation, and the couplings in HSE06 and then in the three other methods, in VASP (144 atoms): 13,978 s on 16 vCPUs (AMD EPYC)."]}